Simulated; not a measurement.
{"formula": "Pb2NbO2(SeO3)2Cl", "space_group": "P2_1", "property": "a calculation that gave no result", "of": "the paramagnet's gap, local moments and mass enhancement, from its d electrons' repulsion", "method": {"name": "DFT+DMFT, starting from the crystal as relaxed in r²SCAN", "program": "Quantum ESPRESSO 7.5", "settings": {"double_counting": "following", "kelvin": 600, "anion_u": true}, "in_general": "Dynamical mean-field theory solves open d shells' density–density repulsion by quantum Monte Carlo, without magnetic order, spin–orbit coupling or correlations between atoms. It starts from DFT, with a fixed U lowering anions' p levels. U is from linear response (±0.5 eV), and J 70% of the atom's. Gaps are mostly within 1 eV of measurement (Fe₂O₃'s is nearly doubled), γ within about threefold. Some Mott insulators stay metallic. Its bands are r²SCAN's, or PBEsol's if that loop fails, lets a d count run away or loses a high spin. In our tests its gaps on r²SCAN's and PBEsol's bands differed by up to about 0.8 eV, either way. On r²SCAN's its γ was lower in 9 of 10 metals, typically by 15%, and so further below measurement in 8. On r²SCAN's bands over a third of the high-spin oxides of Mn, Fe and Co didn't settle, and so got no values. On PBEsol's, the fluoride MnF₂'s gap is 2 to 4 eV too narrow. Quantum ESPRESSO gives the bands and U. TRIQS gives the orbitals and lattice sums, and w2dynamics the Monte Carlo, which TRIQS repeats. Our own scripts run the loop, fit the self-energy, and derive gaps, masses and γ."}, "notes": ["Its times may leave out other runs that it had begun."], "structure": {"cell": {"a": 8.656, "b": 5.429, "c": 10.803, "beta": 112.31}, "sites": [["Pb", "2a", 0.1837, 0, 0.202], ["Pb", "2a", 0.3122, 0.4523, 0.5213], ["Nb", "2a", 0.342, 0.4465, 0.9302], ["Se", "2a", 0.1142, 0.9479, 0.7932], ["Se", "2a", 0.483, 0.4443, 0.2715], ["Cl", "2a", 0.1421, 0.9306, 0.4523], ["O", "2a", 0.0918, 0.3998, 0.2654], ["O", "2a", 0.1262, 0.2184, 0.8807], ["O", "2a", 0.1759, 0.7344, 0.923], ["O", "2a", 0.3185, 0.3815, 0.1267], ["O", "2a", 0.3289, 0.505, 0.7648], ["O", "2a", 0.421, 0.6967, 0.3339], ["O", "2a", 0.4383, 0.2198, 0.3672], ["O", "2a", 0.4695, 0.1415, 0.9637]], "relaxed_in": "r²SCAN", "starting_structure": "a measured one from the Crystallography Open Database"}, "notes_on_the_results": {"notes": ["In PBEsol without spin, the d shell of Nb has under 0.25 states in the nearest 1.5 eV of the filled bands or of the empty ones. That is this method's cut-off, so it finds no open shell to correlate."]}, "run_times": {"this_calculation": ["Quantum ESPRESSO, PBEsol ground state with its orbital projections (28 atoms): 1.8 min on 16 vCPUs (Intel Xeon)."]}}